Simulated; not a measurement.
{"formula": "In2Ge2O7", "space_group": "Fd-3m", "property": "spin–orbit splittings at the band edges", "method": {"name": "r²SCAN with spin–orbit coupling", "program": "dft", "known_error": "In our tests on 11 semiconductors with no atom heavier than tellurium, r²SCAN's split-off energies were typically 5% under the measured ones (in Carrier and Wei, arXiv:cond-mat/0403409), while its gaps are usually too narrow, and its spin splittings have had only one test against measurement (Sakano et al., arXiv:1205.3005)."}, "notes": ["The bands, and so the gap, were made self-consistent with spin–orbit coupling, with no atom moved.", "The crystal has an inversion, which with time reversal keeps every level twofold, so no band's spins are split.", "The remaining notes are on the crystal's structure and ground state.", "The gap of an oxide of Zn, Cd, In or tetravalent Sn in r²SCAN is often half the real one."], "values": {"r²SCAN_gap_without_the_coupling_eV": 2.07, "r²SCAN_gap_with_the_coupling_eV": 2.07, "valence_top_at": "X", "conduction_bottom_at": "Γ", "valence_spin_splitting_meV": 0, "valence_spin_splitting_coefficient_α_eV_Å": 0, "conduction_spin_splitting_meV": 0, "conduction_spin_splitting_coefficient_α_eV_Å": 0}, "measured": ["Measured on In2Ge2O7 (C2/m): band gap 4.43 eV."], "structure": {"origin_choice": 2, "cell": {"a": 9.738}, "sites": [["In", "16c", 0, 0, 0], ["Ge", "16d", 0.5, 0.5, 0.5], ["O", "8a", 0.125, 0.125, 0.125], ["O", "48f", 0.4214, 0.125, 0.125]], "relaxed_in": "r²SCAN", "starting_structure": "a calculated one from the Materials Project"}, "ground_state": {"method": "r²SCAN", "program": "dft", "energy_above_hull_meV_per_atom": 0, "magnetic_order": "none"}, "notes_on_the_results": {"notes": ["Without the coupling, neither edge is a threefold level that lies clear of the other bands, so no split-off energy is given."]}, "run_times": {"this_property": ["r²SCAN+SOC single point with band energies (22 atoms, 4×4×4 k-mesh, with a search for the band edges): 2.1 min on 16 vCPUs (AMD EPYC)."]}}